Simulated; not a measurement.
{"formula": "Ca2ZrSnO6", "space_group": "R3", "property": "piezoelectric response", "method": {"name": "r²SCAN, from the Berry phases and stresses of strained cells, the Born charges and the vibrations at Γ, at 0 K", "program": "dft", "known_error": "In our tests of r²SCAN on three crystals like wurtzite, d₃₃ was 2 to 20% from the measured one, and a soft crystal's coefficients, or those whose electrons' and atoms' parts largely cancel, can be much further off."}, "notes": ["The coefficients are the independent ones of one domain, in Voigt's notation, with x along a and y in the plane of a and b. e is for a held strain, and d for a free crystal. Both change sign in the inverted crystal.", "The values leave out spin–orbit coupling.", "The remaining notes are on the crystal's structure and ground state.", "The gap in r²SCAN is typically 20 to 30% too narrow, by our tests."], "structure": {"cell": {"a": 5.631, "c": 14.148}, "sites": [["Ca", "3a", 0, 0, 0], ["Ca", "3a", 0, 0, 0.4991], ["Zr", "3a", 0, 0, 0.2274], ["Sn", "3a", 0, 0, 0.7259], ["O", "9b", 0.0771, 0.344, 0.799], ["O", "9b", 0.0805, 0.732, 0.3002]], "relaxed_in": "r²SCAN", "starting_structure": "a calculated one from the Alexandria database"}, "values": {"largest_longitudinal_e_C_per_m2": 2.0, "largest_longitudinal_d_pC_per_N": 13.4, "largest_shear_d_pC_per_N": 12.4, "size_of_hydrostatic_d_pC_per_N": 6.4, "largest_longitudinal_g_mV_m_per_N": 62.0, "largest_thickness_coupling_k2_percent": 9.4, "largest_shear_thickness_coupling_k2_percent": 6.2, "largest_clamped_film_e31f_C_per_m2": 1.13, "largest_harvesting_figure_GPa": 6.2, "e_C_per_m2": {"e11": 0.02, "e14": 0.07, "e15": 0.59, "e22": 0.1, "e31": -0.11, "e33": 2.0}, "d_pC_per_N": {"d11": 0.2, "d14": 0.9, "d15": 6.7, "d22": 0.5, "d31": -3.5, "d33": 13.4}, "elastic_constants_GPa": {"C11": 298, "C12": 131, "C13": 104, "C33": 203, "C44": 86.9, "C14": -3.1, "C15": -1.5}}, "ground_state": {"method": "r²SCAN", "program": "dft", "energy_above_hull_meV_per_atom": 21, "magnetic_order": "none"}, "notes_on_the_results": {"notes": ["The longitudinal e is largest in size along c, at +2.00 C/m². Of that, +0.14 comes from the electrons with the atoms held, and +1.86 from the atoms' shifts, to which the vibration at 176 cm⁻¹ (73% Ca and 21% O, by kinetic energy) gives +1.77.", "A plate's most nearly longitudinal thickness vibration has a coupling k² of up to 9.4%, with the plate's normal along c. Along it, the static permittivity with the cell held is 21.3, and the stiffness against stretching is 203 GPa. A shear thickness vibration's k² is up to 6.2%, with the normal along (x, y, z) = (0.53, 0.43, 0.73). Its motion is along (x, y, z) = (−0.55, −0.38, 0.75), with an e of 0.88 C/m² in size and a stiffness at zero field of 70.3 GPa. The static permittivity along that normal is 18.7.", "In a film that its substrate holds in the plane, the transverse coefficient e₃₁,f, which is the charge on its faces for a stretch in the plane, is up to 1.13 C/m² in size, with the film's normal along (x, y, z) = (0.03, 0.00, 1.00). With that normal, e₃₁,f is −1.13 C/m² for a stretch along (x, y, z) = (0.59, 0.80, −0.02), against −1.12 for one across that. Of the −1.13, −0.13 comes from the electrons with the atoms held, and −1.00 from the atoms' shifts, to which the vibration at 176 cm⁻¹ (73% Ca and 21% O, by kinetic energy) gives −1.14. The harvesting figure e₃₁,f²/ε is up to 6.2 GPa, with the normal along (x, y, z) = (0.00, 0.06, 1.00), where the film's relative permittivity is 23.5.", "In size, the largest longitudinal d is 13.4 pC/N, along c. The largest voltage coefficient g of a plate with electrodes on its faces, which is d over the free crystal's permittivity, both along its normal, is 62.0 mV m/N, along c. The largest shear coefficient of any cut is 12.4 pC/N in size, with the field along (x, y, z) = (0.48, 0.48, 0.74), and the shear in a plane that contains the field. The hydrostatic coefficient, which is the polarisation that an equal pressure on all sides gives, is 6.4 pC/N in size. For a field along the polar axis, in whichever sense gives the larger result, the least of the three principal strain coefficients is −3.5 pC/N.", "The remaining notes are on the crystal's structure and ground state.", "The crystal lies 21 meV per atom above another structure of this formula, one from our own calculations in space group P2_1/c."]}, "run_times": {"this_property": ["r²SCAN DFPT Γ-point phonons, permittivity and Born charges with their ground state (10 atoms, 4×4×4 k-mesh, further k-points of its own for the field's response): 14 s on 16 vCPUs (AMD EPYC).", "r²SCAN single point with Berry-phase polarisation, 5 runs (10 atoms, 5×5×5 k-mesh): 10 to 17 s each on 4 vCPUs (AMD EPYC), summing to 75 s.", "Together these used 8.7 vCPU-minutes."]}}